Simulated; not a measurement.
{"formula": "Ta2NiPt9", "space_group": "P4/mmm", "property": "magnetic ground state among collinear orders", "method": {"name": "r²SCAN", "program": "dft", "known_error": "On metals of V to Ni other than oxides and halides in our tests, it told rightly whether a magnet has a net moment or is an antiferromagnet in 82 of 96, made strong magnets' net moments 14% too large on average, and gave moments to 13 of 22 that have no magnetic order. Its competing phases and elements may have used any of our builds. Put on one zero, their energies agreed within 0.13 meV per atom in nine of ten, but about one magnetic run in fifty ended in another state."}, "notes": ["The moments are spins alone, and a site's is that within a sphere whose radius is about 0.4 of its atom's shortest bond.", "The values with spin–orbit coupling rest on a further run, with no atom moved and the spins started along c. All the others leave it out.", "Plain r²SCAN's moments in the antiferromagnetic metals that we tested were about right where the measured ones are large, but 1 to 2 μB too high where those are about 2 μB or less. Plain r²SCAN also gives moments, small or large, to many metals that have no magnetic order."], "caution": "Some of these results are doubtful; see the notes after them.", "values": {"magnetic_order": "antiferromagnetic", "kind_of_order_is_decided_in_this_method": true, "net_moment_μB_per_formula_unit": 0.0, "site_moments_μB": {"Ni": [1.13, -1.13]}, "with_spin_orbit": {"sizes_of_spin_moments_μB": {"Ni": 1.1}}, "without_it_on_the_same_k_points": {"sizes_of_spin_moments_μB": {"Ni": 1.12}}, "list_of_orders": [{"order": "the ground state's order (spins opposed in half of the Ni–Ni pairs at 3.95 Å and none at 11.71 Å)", "energy_meV_per_magnetic_atom": -52}, {"order": "spins opposed in half of the Ni–Ni pairs at 3.95 Å and all at 11.71 Å", "energy_meV_per_magnetic_atom": -51}, {"order": "spins opposed in all of the Ni–Ni pairs at 3.95 Å and all at 11.71 Å", "energy_meV_per_magnetic_atom": -7.9}, {"order": "spins opposed in all of the Ni–Ni pairs at 3.95 Å and none at 11.71 Å", "energy_meV_per_magnetic_atom": -7.1}, {"order": "parallel spins", "energy_meV_per_magnetic_atom": 0}]}, "structure": {"cell": {"a": 3.947, "c": 11.748}, "sites": [["Ta", "2g", 0, 0, 0.323], ["Ni", "1a", 0, 0, 0], ["Pt", "1c", 0.5, 0.5, 0], ["Pt", "2e", 0, 0.5, 0.5], ["Pt", "2h", 0.5, 0.5, 0.3344], ["Pt", "4i", 0, 0.5, 0.1674]], "relaxed_in": "r²SCAN", "starting_structure": "a calculated one from the Alexandria database"}, "ground_state": {"method": "r²SCAN", "program": "dft", "energy_above_hull_meV_per_atom": 8}, "notes_on_the_results": {"notes": ["By their coarse meshes of k-points, the list's energies can be several meV off.", "Spins are opposed in half of the Ni–Ni pairs at 3.95 Å and in all at 5.58 Å. The spins form alternating (100) layers, 3.9 Å apart.", "This is the lowest state found from seven collinear starts. The list's distances and energies, per Ni, are from rougher runs with fewer k-points, on the structure relaxed from parallel spins. With the two compared states relaxed and with the full k-points, this state lies 51 meV per Ni below parallel spins. The list leaves out further states, from +1.9 up."]}}